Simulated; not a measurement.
{"formula": "LiMnTiF6", "space_group": "P321", "property": "electric field gradients and quadrupole couplings", "method": {"name": "r²SCAN+U (U = 1.7 eV on Mn and 1.4 eV on Ti)", "program": "dft", "known_error": "In our tests on 74 crystals, none a known magnet or with a U, 83 quadrupole couplings lay typically 10% from the measured ones, but small ones can be far off, and in four salts with nearly degenerate d orbitals Fe's Mössbauer splittings were mostly 1.6 to 3 times too large."}, "notes": ["The gradients are for atoms at rest. Vzz is the tensor's principal value of largest size. A coupling is the size of eQVzz/h, for the isotope's tabulated quadrupole moment Q (Stone, IAEA, INDC(NDS)-0833, 2021). A site's number counts its element's sites in the structure's order.", "The gradients are those of the magnetic state, whose order, uneven filling of the orbitals or slight distortion can give a site a gradient or an asymmetry that the structure's symmetry forbids. Where it makes a site's atoms differ, the largest is given. An NQR line leaves out the hyperfine field of that order, which would split it.", "The remaining notes are on the crystal's structure and ground state.", "In our tests on five chlorides and bromides, the gap in r²SCAN with a U was up to 1.5 eV too narrow. We have tested no fluoride, whose gap may be several eV too narrow.", "r²SCAN+U can choose the wrong magnetic order, or give one to a crystal that really has none."], "caution": "Some of these results are doubtful; see the notes after them.", "values": {"sites": {"Li1": {"Vzz_1e21_V_per_m2": -0.02, "asymmetry": 0.0, "isotope": "7Li", "quadrupole_coupling_size_MHz": 0.02, "highest_NQR_line_MHz": 0.01}, "Li2": {"Vzz_1e21_V_per_m2": -0.027, "asymmetry": 0.0, "isotope": "7Li", "quadrupole_coupling_size_MHz": 0.026, "highest_NQR_line_MHz": 0.013}, "Mn": {"Vzz_1e21_V_per_m2": -1.71, "asymmetry": 0.87, "Vzz_axis": "at 19° to its shortest bond (to F)", "isotope": "55Mn", "quadrupole_coupling_size_MHz": 13.7, "highest_NQR_line_MHz": 3.7}, "Ti": {"Vzz_1e21_V_per_m2": 8.4, "asymmetry": 0.09, "isotope": "49Ti", "quadrupole_coupling_size_MHz": 50.2, "highest_NQR_line_MHz": 10.7}, "F1": {"Vzz_1e21_V_per_m2": 5.82, "asymmetry": 0.61}, "F2": {"Vzz_1e21_V_per_m2": 5.53, "asymmetry": 0.77}, "F3": {"Vzz_1e21_V_per_m2": 5.82, "asymmetry": 0.62}}}, "structure": {"cell": {"a": 8.721, "c": 4.733}, "sites": [["Li", "1a", 0, 0, 0], ["Li", "2d", "1/3", "2/3", 0.4964], ["Mn", "3e", 0.641, 0, 0], ["Ti", "3f", 0.3099, 0, 0.5], ["F", "6g", 0.1114, 0.5298, 0.7314], ["F", "6g", 0.1114, 0.2223, 0.7654], ["F", "6g", 0.2256, 0.4404, 0.2782]], "relaxed_in": "r²SCAN+U (U = 1.7 eV on Mn and 1.4 eV on Ti)", "starting_structure": "a calculated one from the Materials Project"}, "ground_state": {"method": "r²SCAN+U", "program": "dft", "energy_above_hull_meV_per_atom": 0, "magnetic_order": "ferrimagnetic", "kind_of_order_is_decided_in_this_method": false}, "notes_on_the_results": {"notes": ["By Löwdin's projections, Mn's d orbitals hold 5.17 electrons, and dxy + dx²−y² − (dxz + dyz)/2 − dz² is −0.01, with z along the axis of Vzz. These counts move charge from anions to cations, so they compare only between sites with like neighbours, and to about 0.03 electron. A positive imbalance makes Vzz more positive, but uneven p orbitals, which aren't counted, often outweigh it.", "Where the asymmetry is near 1, Vzz's sign and axis say little.", "The remaining notes are on the crystal's structure and ground state.", "The magnetic order is undecided, since the lowest states are too close to rank with confidence.", "The electrons with a U may settle in several states, and this is the lowest that a search found in this cell."]}, "run_times": {"this_property": ["r²SCAN+U single point with electric field gradients (27 atoms, 180 k-points, spin-polarised): 56 s on 16 vCPUs (AMD EPYC).", "r²SCAN+U single point (27 atoms, 180 k-points, spin-polarised): 87 s on 16 vCPUs (AMD EPYC).", "Together these used 38 vCPU-minutes."]}}